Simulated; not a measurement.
{"formula": "CsPtNpS3", "space_group": "Cmcm", "property": "orbital make-up of the electronic states", "method": {"name": "r²SCAN+rVV10, with Löwdin's projections of the states", "program": "our DFT code", "known_error": "In our tests on 61 crystals, our DFT code and VASP agreed within 0.05 eV on a centre and 1 point on a share nine times in ten, but another choice of orbitals often changes a share by 10 to 60% of itself, and typically moves a centre by 0.1 eV, or by 0.3 for an early metal's d and 0.7 for a metal's p."}, "notes": ["Our DFT code projects the states on free atoms' orbitals, made orthogonal by Löwdin's method, and our own script averages over energy, so counts and shares are approximate.", "A shell's centre is the mean energy of the middle 80% of its filled states, over all its element's atoms, and its marks are the means around their 10% and 90% points. Its count includes its share of the bonds, so a formally empty shell has one too.", "Energies are from the Fermi level, and states are counted down to −12 eV, or −17 for Cs 5p, Np 6d and S 3p. A shell may have gaps between its marks, so its centre is a mean and needn't be a level. Weight in a distant band can pull a mark far out, and the centre too.", "In reality the 5f states of Np are much changed by spin–orbit coupling and by correlation, which are left out, so their figures are only a rough guide.", "Densities of states are of both spins, and are converged to about 5%, except beside narrow peaks and in dips. Those at the Fermi level are averaged over about 0.1 eV, so beside a steep edge they take in its tail.", "The empty d shell of Cs isn't projected on, though those of Ca, Sr and Ba are. So the other atoms' figures take in part of that weight, and can read up to about a fifth higher than they would beside one of those three.", "The rest of the states lies in shells that aren't named, such as most elements' outer s, or in no orbital, as between the atoms. Most metals' empty p shells aren't projected on, so their neighbours' counts and shares take in part of that weight.", "The d shell of Np is wide enough to take in part of the neighbours' states, so its weight in the filled states and at the Fermi level can be too high.", "These states are calculated without spin–orbit coupling, which would split Cs 5p and Pt 5d.", "The remaining notes are on the crystal's structure and ground state.", "A partly filled 5f shell has several states in r²SCAN, and a calculation can end in one that is up to 0.1 eV per atom above the lowest, with another gap and another ranking of the magnetic orders.", "The ground state's moments on neptunium are the spins alone, without the orbital moments that spin–orbit coupling brings. The real moments on neptunium, and their order, may be quite different, or they may vanish.", "r²SCAN puts the filled 5f levels of neptunium too high and the empty ones too low, which can close a gap, and then makes its magnetic order unreliable.", "r²SCAN+rVV10 can give a metal moments that are too large, or that the real one lacks, and can choose the wrong order."], "caution": "The crystal's structure or ground state is in some doubt; see the notes after the results.", "values": {"filled_shells": {"Cs 5p": {"electrons_per_atom": 6.0, "centre_eV": -8.62, "lower_mark_eV": -9.1, "upper_mark_eV": -7.9}, "Pt 5d": {"electrons_per_atom": 8.7, "centre_eV": -3.24, "lower_mark_eV": -5.4, "upper_mark_eV": -0.8}, "Np 6d": {"electrons_per_atom": 2.5, "centre_eV": null, "lower_mark_eV": null, "upper_mark_eV": -1.2}, "Np 5f": {"electrons_per_atom": 4.0, "centre_eV": -0.93, "lower_mark_eV": -2.4, "upper_mark_eV": -0.4}, "S 3p": {"electrons_per_atom": 4.5, "centre_eV": -3.31, "lower_mark_eV": -5.7, "upper_mark_eV": -1.0}}, "states_at_the_fermi_level_per_eV_per_atom": 0.31, "mean_states_per_eV_per_atom_in_ranges_from_the_fermi_level": {"−1.5 to 0 eV": 0.87, "−0.3 to 0 eV": 0.45, "0 to 0.3 eV": 0.37, "0 to 1.5 eV": 0.45}, "shares_at_the_fermi_level_percent": {"S 3p": 34, "Pt 5d": 30, "Np 5f": 27, "Np 6d": 4, "the rest": 5}, "states_at_the_fermi_level_per_eV_per_atom_of_its_element": {"Pt 5d": 0.55, "Np 6d": 0.077, "Np 5f": 0.49, "S 3p": 0.21}}, "structure": {"cell": {"a": 3.871, "b": 15.357, "c": 10.334}, "sites": [["Cs", "4c", 0, 0.2589, 0.25], ["Pt", "4c", 0, 0.5355, 0.25], ["Np", "4a", 0, 0, 0], ["S", "4c", 0, 0.9475, 0.25], ["S", "8f", 0, 0.3802, 0.5503]], "relaxed_in": "r²SCAN+rVV10", "starting_structure": "a calculated one from the Alexandria database"}, "ground_state": {"method": "r²SCAN+rVV10", "program": "our DFT code", "energy_above_hull_meV_per_atom": 84, "magnetic_order": "ferromagnetic", "kind_of_order_is_decided_in_this_method": false}, "notes_on_the_results": {"notes": ["Part of Np 6d lies far down, among the s bands, which pull its lower mark down to −13.1 eV, and can pull its centre too, which comes out at −4.63 eV, so neither is given as a value.", "Within 1.5 eV of the Fermi level the density of states, per eV and atom and averaged over about 0.1 eV, is highest (1.41) at −0.65 eV. It stays above half of that from −1.18 to −0.33 eV. Within 1.5 eV of the Fermi level it is lowest (0.022) at +0.60 eV.", "The remaining notes are on the crystal's structure and ground state.", "The magnetic order is undecided, since the lowest states are too close to rank with confidence.", "Spin–orbit coupling takes the ground state's density of states at the Fermi level from 0.31 to 0.38 per eV per atom."]}, "run_times": {"this_property": ["Our DFT code, r²SCAN+rVV10 single point with density of states (12 atoms, 400 k-points, 2,268-point k-mesh for the density of states, spin-polarised): 5.4 min on 16 vCPUs (Intel Xeon)."]}}